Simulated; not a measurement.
{"formula": "LiGaO2", "space_group": "Pna2_1", "property": "relaxed structure and ground state", "method": {"name": "rev-vdW-DF2", "program": "VASP 6.6.1", "in_general": "The crystal is relaxed with density functional theory in VASP, a plane-wave PAW code, using rev-vdW-DF2, a nonlocal van der Waals functional, with spin. DFT starts from a learned potential's guess (PET-MAD or PET-OMat) where that lies near the starting structure, and from the starting structure too where the guess goes far. A few collinear magnetic orders are tried wherever a moment survives, and the relaxation keeps the starting symmetry unless such an order lowers it. All this is at 0 K, for perfectly ordered crystals, without zero-point energy, spin–orbit coupling or a Hubbard U. VASP gives the energies, forces and stresses, and our own optimiser moves the atoms and the cell, with the stress corrected for the finite cutoff."}, "values": {"volume_Å3_per_atom": 10.95, "density_g_per_cm3": 4.12, "formation_energy_eV_per_atom": -2.136, "band_gap_eV": 3.23, "least_direct_gap_eV": 3.23, "magnetic_order": "none"}, "structure": {"cell": {"a": 5.429, "b": 6.388, "c": 5.052}, "sites": [["Li", "4a", 0.0821, 0.1244, 0], ["Ga", "4a", 0.0829, 0.626, -0.0039], ["O", "4a", 0.071, 0.6146, 0.6255], ["O", "4a", 0.09, 0.136, 0.6075]], "relaxed_in": "rev-vdW-DF2", "starting_structure": "a measured one from the Crystallography Open Database", "before_relaxation": {"space_group": "Pna2_1", "cell": {"a": 5.395, "b": 6.367, "c": 5.005}, "sites": [["Li", "4a", 0.082, 0.128, 0], ["Ga", "4a", 0.0823, 0.6263, 0.01], ["O", "4a", 0.0682, 0.6117, 0.6405], ["O", "4a", 0.0931, 0.1376, 0.6163]]}}, "measured": ["Measured at an unlisted temperature: a = 5.395 Å, b = 6.367 Å and c = 5.005 Å (Inorganic Materials (USSR) 37, 281, 2001; COD 1526802). The relaxed volume is 1.9% larger. In the measured cell, the relaxed fractional coordinates put every atom within 0.06 Å of its measured place."], "notes_on_the_results": {"notes": ["Relaxed LiGaO₂: space group Pna2_1, 16 atoms in the primitive cell, 10.95 Å³ per atom, 4.12 g/cm³", "Neighbours: Li has 4 O (1 at 1.97, 2 at 1.98 and 1 at 1.99 Å) [LiO₄ tetrahedron, angles 107 to 115°]. Ga has 4 O (1 at 1.86 and 3 at 1.87 Å) [GaO₄ tetrahedron]. O1 has 2 Ga at 1.87 Å and 2 Li at 1.97 and 1.99 Å. O2 has 2 Ga at 1.86 and 1.87 Å and 2 Li at 1.98 Å. The shortest Li–Ga distance is 3.10 Å, Li–Li 3.11 Å and Ga–Ga 3.13 Å.", "Formation energy: −2.136 eV per atom, from bcc Li (space group Im-3m), α-Ga (space group Cmce) and O₂ molecules.", "Magnetism: no moments survive from a start with parallel spins.", "Band gap (rev-vdW-DF2): 3.23 eV, direct, at Γ."]}, "run_times": {"this_calculation": ["VASP, rev-vdW-DF2 single point, 2 runs (16 atoms): 23 s (36 k-points, spin-polarised, light settings) and 46 s (120 k-points) on 32 vCPUs.", "The learned potential PET-OMat, finite-difference Hessian to precondition DFT's relaxation (16 atoms): 9 s on 4 vCPUs (AMD EPYC).", "VASP, rev-vdW-DF2 relaxation (16 atoms, 36 k-points, 3 steps): 82 s on 32 vCPUs (AMD EPYC).", "VASP, rev-vdW-DF2 single point with band energies (16 atoms, 54 k-points, bands at 97 k-points): 70 s on 32 vCPUs (Intel Xeon).", "Together these used 2.0 vCPU-hours."]}}